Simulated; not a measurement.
{"formula": "CdSnO3", "space_group": "R-3", "property": "electric field gradients and quadrupole couplings", "method": {"name": "r²SCAN", "program": "dft", "known_error": "In our tests on 74 crystals, 83 quadrupole couplings of various elements lay typically 10% from the measured ones, and within 25% four times in five, though small ones can be far off."}, "notes": ["The gradients are for atoms at rest. Vzz is the tensor's principal value of largest size. A coupling is the size of eQVzz/h, for the isotope's tabulated quadrupole moment Q (Stone, IAEA, INDC(NDS)-0833, 2021).", "Spin–orbit coupling is left out, which can move the gradients at and beside Sn. In our tests it moved some heavy elements' by next to nothing, and Bi's in Bi₂Se₃ by over half.", "The remaining notes are on the crystal's structure and ground state.", "The gap of an oxide of Zn, Cd, In or tetravalent Sn in r²SCAN is often half the real one."], "structure": {"cell": {"a": 5.476, "c": 15.021}, "sites": [["Cd", "6c", 0, 0, 0.1343], ["Sn", "6c", 0, 0, 0.3458], ["O", "18f", 0.0202, 0.3847, 0.9235]], "relaxed_in": "r²SCAN", "starting_structure": "a calculated one from the Materials Project"}, "values": {"sites": {"Cd": {"Vzz_1e21_V_per_m2": 4.49, "asymmetry": 0.0}, "Sn": {"Vzz_1e21_V_per_m2": 3.82, "asymmetry": 0.0}, "O": {"Vzz_1e21_V_per_m2": -5.77, "asymmetry": 0.5, "Vzz_axis": "at 86° to its shortest bond (to Sn)", "isotope": "17O", "quadrupole_coupling_size_MHz": 3.57, "highest_NQR_line_MHz": 1.02}}}, "ground_state": {"method": "r²SCAN", "program": "dft", "energy_above_hull_meV_per_atom": 1, "magnetic_order": "none"}, "notes_on_the_results": {"notes": ["By Löwdin's projections, O's p orbital along the axis of Vzz holds 1.83 electrons, and the two across it 1.67 each on average. These counts move charge from anions to cations, so they compare only between sites with like neighbours, and to about 0.03 electron. In our tests an imbalance of under 0.2 electron followed the gradient poorly."]}, "run_times": {"this_property": ["r²SCAN single point with electric field gradients (10 atoms, 7×7×7 k-mesh): 10 s on 4 vCPUs (AMD EPYC).", "r²SCAN single point (10 atoms, 7×7×7 k-mesh): 14 s on 4 vCPUs (AMD EPYC).", "Together these used 96 vCPU-seconds."]}}